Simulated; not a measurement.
{"formula": "NiPt2Ge3", "space_group": "C2/m", "property": "plasma frequency and Fermi velocity", "method": {"name": "r²SCAN", "program": "The DFT code and BoltzTraP2 26.3.1", "known_error": "In our tests on 28 metals, its plasma frequencies missed the measured ones by 13% in the median and were mostly too high, most of all in the magnets Fe and FeSn, at 1.7 and 2.6 times the measured."}, "notes": ["BoltzTraP2 interpolated the bands from 6620 irreducible k-points. The sums over the Fermi surface are at 300 K, without spin–orbit coupling. The plasma frequency is Drude's, unscreened. All electrons are taken to have one mean free path λ, which isn't calculated. Correlations that make electrons heavier are left out."], "structure": {"cell": {"a": 12.216, "b": 3.802, "c": 8.339, "beta": 96.92}, "sites": [["Ni", "2a", 0, 0, 0], ["Ni", "2d", 0, 0.5, 0.5], ["Pt", "4i", 0.1605, 0, 0.8341], ["Pt", "4i", 0.333, 0, 0.656], ["Ge", "4i", 0.1243, 0, 0.5296], ["Ge", "4i", 0.1913, 0, 0.1414], ["Ge", "4i", 0.4791, 0, 0.1823]], "relaxed_in": "r²SCAN", "starting_structure": "a calculated one from the Alexandria database"}, "values": {"plasma_frequency_eV": 6.0, "rms_fermi_velocity_1e5_m_per_s": 7.69, "resistivity_times_mean_free_path_1e-16_ohm_m2": 10.9, "lowest_plasma_frequency_eV": 4.71, "highest_plasma_frequency_eV": 7.11, "resistivity_times_mean_free_path_along_best_axis_1e-16_ohm_m2": 7.72, "resistivity_times_mean_free_path_along_worst_axis_1e-16_ohm_m2": 17.7}, "ground_state": {"method": "r²SCAN", "program": "dft", "energy_above_hull_meV_per_atom": 29, "magnetic_order": "none"}, "notes_on_the_results": {"notes": ["The plasma frequency is 7.11 eV along b, 5.94 at 17° from the normal to the ab plane and 4.71 at 17° from a, with a root mean square of 6.00. On their own k-mesh, these sums have 0.37 states per eV and atom at the Fermi level.", "The resistivity times λ is 7.72 × 10⁻¹⁶ Ω m² along b, 11.3 at 21° from the normal to the ab plane and 17.7 at 11° from [10−1], with a harmonic mean of 10.9."]}, "run_times": {"this_property": ["r²SCAN single point with band energies, 16 runs (12 atoms, 240 k-points): from 14 s (bands at 112 k-points) to 52 s (bands at 1,103 k-points) on 16 vCPUs (AMD EPYC), summing to 8.8 min.", "BoltzTraP2, band interpolation and Boltzmann transport, 4 runs (12 atoms, 8 bands): from 9 s (757 irreducible k-points) to 30 s (2,378 irreducible k-points) on 4 vCPUs (AMD EPYC), summing to 60 s.", "BoltzTraP2, band interpolation and Boltzmann transport (12 atoms, 8 bands, 6,620 irreducible k-points): 1.8 min on 32 vCPUs (Intel Xeon).", "Together these used 3.3 vCPU-hours."]}}